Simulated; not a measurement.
{"formula": "La2Al3Si2", "space_group": "C2/m", "property": "electric field gradients and quadrupole couplings", "method": {"name": "r²SCAN", "program": "dft", "known_error": "In our tests on 74 crystals, 83 quadrupole couplings of various elements lay typically 10% from the measured ones, and within 25% four times in five, though small ones can be far off."}, "notes": ["The gradients are for atoms at rest. Vzz is the tensor's principal value of largest size. A coupling is the size of eQVzz/h, for the isotope's tabulated quadrupole moment Q (Stone, IAEA, INDC(NDS)-0833, 2021). A site's number counts its element's sites in the structure's order."], "caution": "Some of these results are doubtful; see the notes after them.", "values": {"sites": {"La": {"Vzz_1e21_V_per_m2": 4.36, "asymmetry": 0.4, "isotope": "139La", "quadrupole_coupling_size_MHz": 21.7, "highest_NQR_line_MHz": 4.57}, "Al1": {"Vzz_1e21_V_per_m2": 1.94, "asymmetry": 0.86, "Vzz_axis": "at 50° to its shortest bond (to Si)", "isotope": "27Al", "quadrupole_coupling_size_MHz": 6.89, "highest_NQR_line_MHz": 1.86}, "Al2": {"Vzz_1e21_V_per_m2": -0.91, "asymmetry": 0.2, "Vzz_axis": "at 81° to its shortest bond (to Si)", "isotope": "27Al", "quadrupole_coupling_size_MHz": 3.24, "highest_NQR_line_MHz": 0.965}, "Si": {"Vzz_1e21_V_per_m2": 2.54, "asymmetry": 0.66}}}, "structure": {"cell": {"a": 10.736, "b": 4.226, "c": 6.853, "beta": 102.83}, "sites": [["La", "4i", 0.3774, 0, 0.6751], ["Al", "2a", 0, 0, 0], ["Al", "4i", 0.3084, 0, 0.1296], ["Si", "4i", 0.0868, 0, 0.6471]], "relaxed_in": "r²SCAN", "starting_structure": "a calculated one from the Alexandria database"}, "ground_state": {"method": "r²SCAN", "program": "dft", "energy_above_hull_meV_per_atom": 143, "magnetic_order": "none"}, "notes_on_the_results": {"notes": ["By Löwdin's projections, Al1's p orbital along the axis of Vzz holds 0.55 electrons, and the two across it 0.67 each on average; Al2's p orbital along the axis of Vzz holds 0.77 electrons, and the two across it 0.65 each on average. These counts move charge from anions to cations, so they compare only between sites with like neighbours, and to about 0.03 electron. In our tests an imbalance of under 0.2 electron followed the gradient poorly.", "At La and Si, a coarser mesh of k-points may change the gradient by up to a quarter, or by 0.04 × 10²¹ V/m² where it is small.", "Where the asymmetry is near 1, Vzz's sign and axis say little."]}, "run_times": {"this_property": ["r²SCAN single point with electric field gradients, 2 runs (7 atoms): 9 s (1,280 k-points) and 23 s (2,800 k-points) on 16 vCPUs (Intel Xeon).", "r²SCAN single point (7 atoms, 576 k-points): 37 s on 4 vCPUs (Intel Xeon).", "Together these used 11 vCPU-minutes."]}}